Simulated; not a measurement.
{"formula": "MgZnSi2P4", "space_group": "I-4", "property": "Pockels effect", "method": {"name": "r²SCAN perturbation theory for χ⁽²⁾, the Raman tensors, the Born charges and the vibrations at Γ, in a clamped cell at 0 K and at low optical frequency", "program": "The DFT code, with our own scripts for combining those by Veithen, Gonze and Ghosez's formula", "known_error": "In our tests on ten bulk crystals with gaps over 1.5 eV in r²SCAN, a main entry was typically 16% from the measured one and 0.6 to 1.3 times it, but three or four times off against films of AlN and GaN, and other entries were rougher."}, "notes": ["r is in Voigt's notation, with x, y and z along a, b and c. Symmetry gives the entries that aren't listed, and all change sign in the inverted crystal.", "Each largest value is over all polarisations of the light and directions of the field. The field's sense, which isn't given, is the one that makes r positive, and its parts' signs follow that.", "A field E changes the refractive index n by −n³rE/2.", "The remaining notes are on the crystal's structure and ground state.", "The gap in r²SCAN is typically 20 to 30% too narrow, by our tests."], "structure": {"cell": {"a": 5.525, "c": 10.435}, "sites": [["Mg", "2a", 0, 0, 0], ["Zn", "2c", 0, 0.5, 0.25], ["Si", "2b", 0, 0, 0.5], ["Si", "2d", 0, 0.5, 0.75], ["P", "8g", 0.2201, 0.2413, 0.6289]], "relaxed_in": "r²SCAN", "starting_structure": "a calculated one from the Open Quantum Materials Database"}, "values": {"largest_r_pm_per_V": 2.79, "largest_n3r_pm_per_V": 70.7, "largest_n3r_over_the_permittivity_along_the_field_pm_per_V": 6.59, "of_the_largest_r": {"light_polarised": "at θ = 56° from z and φ = 43° from x", "field": "at θ = 53° from z and φ = 44° from x", "electrons_part_pm_per_V": 3.02, "ions_part_pm_per_V": -0.22, "clamped_permittivity_along_the_field": 10.7, "vibrations_that_give_most": [{"frequency_cm-1": 195, "part_pm_per_V": -0.16, "kinetic_energy": "42% on P, 31% on Si, 15% on Zn and 12% on Mg"}, {"frequency_cm-1": 268, "part_pm_per_V": 0.04, "kinetic_energy": "53% on P, 23% on Si and 20% on Zn"}, {"frequency_cm-1": 362, "part_pm_per_V": -0.04, "kinetic_energy": "54% on Mg and 39% on P"}]}, "r_pm_per_V": {"r63": -2.46, "r41": -2.39, "r13": -0.2, "r51": -0.14}, "electrons_parts_pm_per_V": {"r63": -2.63, "r41": -2.6, "r13": -0.16, "r51": -0.16}, "ions_parts_pm_per_V": {"r63": 0.17, "r41": 0.21, "r13": -0.04, "r51": 0.02}, "refractive_indices_for_light_polarised": {"across c": 2.931, "along c": 2.949}}, "ground_state": {"method": "r²SCAN", "program": "dft", "energy_above_hull_meV_per_atom": 16, "magnetic_order": "none"}, "notes_on_the_results": {"notes": ["The electrons' response keeps r²SCAN's own gap, which is about 1.6 eV on its k-mesh, though a mesh can miss the band edges. The cell is clamped, as above its acoustic resonances, so the part that a piezoelectric strain adds is left out.", "The product n³r is largest for about the same light and field as r.", "The ratio of n³r to the clamped permittivity along the field is largest for about the same light and field as r."]}, "run_times": {"this_property": ["r²SCAN DFPT Raman tensors and χ⁽²⁾ with their ground state (8 atoms, 4×4×4 k-mesh, 8×8×8 k-mesh for the density and further k-points of its own for the field's response): 3.2 min on 16 vCPUs (AMD EPYC).", "r²SCAN DFPT Γ-point phonons, permittivity and Born charges with their ground state (8 atoms, 5×5×5 k-mesh, further k-points of its own for the field's response): 31 s on 16 vCPUs (AMD EPYC).", "Together these used 60 vCPU-minutes."]}}